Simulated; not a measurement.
{"formula": "Sr4MgFe2O6S2", "space_group": "P-4m2", "property": "magnetic ordering temperature, exchange couplings and magnons", "method": {"name": "r²SCAN fit to collinear orders' energies, with a classical Monte Carlo", "program": "The DFT code and UppASD 6.0.2", "known_error": "On insulators in our tests, it came within a quarter of the measured ordering temperature for 8 of 17, and was mostly too high."}, "notes": ["The couplings are from the energies of collinear orders, with the relaxed crystal held. 12 runs were made, in cells of up to 30 atoms. The k-meshes have 18 to 36 points.", "The Curie–Weiss temperature is much rougher than an ordering temperature, and can have the wrong sign where couplings compete.", "A coupling's neighbours are the number of such pairs that an atom of its first site has, on average.", "With the same couplings, quantum spins S would have mean-field and Curie–Weiss temperatures (S + 1)/S times as large as these classical ones.", "For Cr, Mn, Fe and Ni, r²SCAN's couplings are about 1.2 to 2.2 times too strong (judging by Alaei et al., arXiv:2504.15764). Classical spins order too low, which partly hides that in the temperature.", "The remaining notes are on the crystal's structure and ground state.", "r²SCAN can choose the wrong magnetic order, or give one to a crystal that really has none."], "caution": "Some of these results are doubtful; see the notes after them.", "values": {"neel_temperature_K": 463, "mean_field_temperature_K": 1070, "curie_weiss_temperature_K": -1080, "model_keeps_the_order": true, "magnon_bandwidth_meV": 116, "fastest_magnon_speed_km_per_s": 48, "mean_spins_with_what_they_induce_μB": {"Fe": 4.8}, "chief_couplings": [{"pair": "Fe–Fe", "distance_Å": 3.88, "neighbours": 2, "spins": "opposed", "J_meV": -69.1}, {"pair": "Fe–Fe", "distance_Å": 3.88, "neighbours": 2, "spins": "opposed", "J_meV": -69.0}, {"pair": "Fe–Fe", "distance_Å": 5.48, "neighbours": 4, "spins": "parallel", "J_meV": -0.08}, {"pair": "Fe–Fe", "distance_Å": 6.56, "neighbours": 4, "spins": "half opposed", "J_meV": -0.48}, {"pair": "Fe–Fe", "distance_Å": 10.52, "neighbours": 4, "spins": "half opposed", "J_meV": -0.02}]}, "structure": {"cell": {"a": 3.877, "c": 16.111}, "sites": [["Sr", "2g", 0, 0.5, 0.192], ["Sr", "2g", 0, 0.5, 0.4141], ["Mg", "1a", 0, 0, 0], ["Fe", "2g", 0, 0.5, 0.6849], ["O", "2e", 0, 0, 0.2932], ["O", "2f", 0.5, 0.5, 0.2942], ["O", "2g", 0, 0.5, 0.567], ["S", "2g", 0, 0.5, 0.9037]], "relaxed_in": "r²SCAN", "starting_structure": "a calculated one from the Materials Project"}, "ground_state": {"method": "r²SCAN", "program": "dft", "energy_above_hull_meV_per_atom": 84, "magnetic_order": "antiferromagnetic"}, "notes_on_the_results": {"notes": ["They are fitted to E = −Σ J e·e over pairs of unit vectors, so a positive J favours parallel spins. There are 5 couplings, out to 10.5 Å, which take in those of longer bonds. The fit has no separate term for 2 bonds within that reach, the shortest at 7.75 Å, so their couplings are either missing or taken in by others. The fit misses the energies by 0.02 meV per spin, where those energies span 280 meV per spin.", "All of one atom's couplings add up to: Fe +276 meV. In such a sum each counts as positive where it favours this order. In the model, parallel spins lie 277 meV per spin above this order, with the structure held.", "In the model this order is stable against every small turn, so no spiral, canting or other order lies lower.", "In one direction its order has next to no stiffness, since its layers or chains are hardly coupled or since couplings cancel, and a lone layer or chain of such spins never quite orders. So the Monte Carlo's figure is only an estimate: the temperature at which the order spreads across the finite sample that was simulated, or across one of its layers. Whether and where the real crystal orders would depend on its anisotropy and on quantum fluctuations, which are left out.", "The magnons are from linear spin-wave theory without anisotropy. The long waves' speed in the slowest direction couldn't be settled.", "The remaining notes are on the crystal's structure and ground state.", "Learned potentials relaxed some other structures of this formula and put them higher, and DFT didn't calculate them, so one may still be lower.", "Without a U, the gap in r²SCAN of a compound with moments on an open d shell can be several times too narrow."]}, "run_times": {"this_property": ["r²SCAN single point, 11 runs (spin-polarised): from 30 s (15 atoms, 36 k-points) to 2.0 min (30 atoms, 20 k-points) on 4 vCPUs (Intel Xeon), summing to 13 min.", "r²SCAN single point (30 atoms, 20 k-points, spin-polarised): 12 s on 16 vCPUs (Intel Xeon).", "UppASD, classical Heisenberg Monte Carlo temperature scan with the model's ground state and spin waves (4 spins and 32 couplings per cell, supercells of some thousands of spins): 60 s on 16 vCPUs (AMD EPYC).", "Together these used 70 vCPU-minutes."]}}